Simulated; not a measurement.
{"formula": "Rb3CdB5O10", "space_group": "P2_1/c", "property": "relaxed structure and formation energy", "method": {"name": "r²SCAN", "program": "dft", "known_error": "On oxides and halides in our tests, it missed measured formation enthalpies by 0.07 eV per atom and volumes by 1% on average. Its competing phases and elements may have used any of our builds. Put on one zero, their energies agreed within 0.13 meV per atom in nine of ten, but about one magnetic run in fifty ended in another state."}, "notes": ["A learned potential took the relaxation's first steps, and DFT finished it. No distortion of lower symmetry was looked for, except any that an order of spins or orbitals brings, so the crystal may be unstable against one.", "The hull is built from a list of measured and predicted phases of these elements, in the same method. Most of those were relaxed by a learned potential and then loosely by DFT, which in a few left the potential's cell as it was.", "A label such as Rb1 counts that element's sites, in the structure's order.", "The formation energy is relative to bcc Rb, hcp Cd, α-rhombohedral B and O₂ molecules.", "Our list of phases has no other structure of this formula, so none was compared.", "The gap in r²SCAN is typically 20 to 30% too narrow, by our tests."], "values": {"formation_energy_eV_per_atom": -2.396, "energy_above_hull_meV_per_atom": 0, "cohesive_energy_eV_per_atom": 5.69, "band_gap_eV": 4.34, "gap_is_direct": false, "least_direct_gap_eV": 4.38, "density_g_per_cm3": 3.38, "volume_Å3_per_atom": 15.06, "magnetic_order": "none", "dimensions_of_bonding": 3, "is_polar": false, "nearest_neighbours_Å": {"B–O": 1.33, "Cd–O": 2.15, "Rb–O": 2.76}, "neighbours": {"Rb1": "8 O at 2.81 to 3.43 Å [1 more O at 3.79 Å]", "Rb2": "7 O at 2.82 to 3.51 Å [2 more O at 3.71 to 3.72 Å]", "Rb3": "8 O at 2.76 to 3.29 Å [2 more O at 3.88 to 3.91 Å]", "Cd": "4 O at 2.15 to 2.22 Å [CdO₄ tetrahedron, angles 98 to 118°]", "B1, B2, B3 and B4": "3 O at 1.33 to 1.41 Å", "B5": "4 O (1 at 1.46, 1 at 1.47 and 2 at 1.48 Å)", "O1": "1 B at 1.33 Å, 1 Cd at 2.18 Å (B–O–Cd 159°) and 3 Rb (1 at 2.76, 1 at 2.85 and 1 at 3.28 Å)", "O2 and O8": "2 B at 1.38 to 1.48 Å (121 to 124° apart) and 2 Rb at 2.93 to 3.29 Å", "O3": "2 B at 1.41 Å (121° apart) and 3 Rb (1 at 2.81, 1 at 3.43 and 1 at 3.51 Å)", "O4 and O7": "1 B at 1.34 Å, 1 Cd at 2.15 to 2.20 Å (B–O–Cd 117 to 124°) and 2 Rb at 2.83 to 3.01 Å", "O5": "1 B at 1.34 Å, 1 Cd at 2.22 Å (B–O–Cd 111°) and 3 Rb (1 at 3.07 and 2 at 3.09 Å)", "O6, O9 and O10": "2 B at 1.38 to 1.48 Å (125 to 126° apart) and 2 Rb at 2.82 to 3.09 Å"}, "shortest_distances_of_other_pairs_Å": {"Rb–B": 3.22, "Rb–Cd": 3.59, "Rb–Rb": 3.79}, "lowest_mixture_of_other_formulas": [{"formula": "Rb2B4O7", "space_group": "P-1", "share_of_atoms": 0.684, "formation_energy_eV_per_atom": -2.558, "structure_is_from": "the Materials Project"}, {"formula": "RbBO2", "space_group": "R-3c", "share_of_atoms": 0.21, "formation_energy_eV_per_atom": -2.44, "structure_is_from": "the Materials Project"}, {"formula": "CdO", "space_group": "Fm-3m", "share_of_atoms": 0.105, "formation_energy_eV_per_atom": -1.257, "structure_is_from": "the Materials Project"}], "energy_above_that_mixture_meV_per_atom": 0}, "structure": {"cell": {"a": 7.958, "b": 20.168, "c": 8.374, "beta": 121.59}, "sites": [["Rb", "4e", 0.1649, 0.079, 0.0111], ["Rb", "4e", 0.185, 0.0634, 0.4716], ["Rb", "4e", 0.2183, 0.7456, 0.202], ["Cd", "4e", 0.3335, 0.6068, 0.0076], ["B", "4e", 0.1101, 0.1904, 0.7121], ["B", "4e", 0.3173, 0.5801, 0.3575], ["B", "4e", 0.3204, 0.5772, 0.6535], ["B", "4e", 0.35, 0.2183, 0.3303], ["B", "4e", 0.4725, 0.1627, 0.8854], ["O", "4e", 0.0762, 0.671, 0.8655], ["O", "4e", 0.1534, 0.2413, 0.2331], ["O", "4e", 0.2511, 0.553, 0.471], ["O", "4e", 0.2518, 0.5541, 0.1875], ["O", "4e", 0.2707, 0.5449, 0.7633], ["O", "4e", 0.2626, 0.1457, 0.7753], ["O", "4e", 0.3805, 0.1528, 0.3474], ["O", "4e", 0.4305, 0.6345, 0.7088], ["O", "4e", 0.4424, 0.6337, 0.4257], ["O", "4e", 0.5005, 0.7351, 0.5982]], "relaxed_in": "r²SCAN", "before_relaxation": {"source": "a calculated one from the Materials Project", "space_group": "P2_1/c", "cell": {"a": 8.028, "b": 20.491, "c": 8.478, "beta": 121.08}, "sites": [["Rb", "4e", 0.1717, 0.0788, 0.017], ["Rb", "4e", 0.1865, 0.064, 0.4769], ["Rb", "4e", 0.2114, 0.7461, 0.2037], ["Cd", "4e", 0.3279, 0.6079, 0.0054], ["B", "4e", 0.1181, 0.1908, 0.7124], ["B", "4e", 0.3172, 0.5807, 0.3592], ["B", "4e", 0.3177, 0.5782, 0.6521], ["B", "4e", 0.3554, 0.2186, 0.3325], ["B", "4e", 0.4786, 0.1638, 0.8886], ["O", "4e", 0.0681, 0.6716, 0.8722], ["O", "4e", 0.1605, 0.2416, 0.2343], ["O", "4e", 0.2531, 0.5531, 0.4731], ["O", "4e", 0.2553, 0.5544, 0.1917], ["O", "4e", 0.2679, 0.5464, 0.7619], ["O", "4e", 0.2703, 0.1464, 0.7811], ["O", "4e", 0.3845, 0.1535, 0.351], ["O", "4e", 0.4238, 0.6357, 0.7048], ["O", "4e", 0.4366, 0.6352, 0.424], ["O", "4e", 0.4953, 0.7354, 0.5969]]}}, "notes_on_the_results": {"notes": ["Through its 4 O, Cd shares corners with 4 B. Through their 3 O, B1 to B4 each share corners with 1 Cd and 2 B (B–O–B 121 to 126°). Through its 4 O, B5 shares corners with 4 B (B–O–B 124 to 126°). That count leaves out Rb.", "The relaxed crystal is itself among the listed phases, one from the Materials Project, and the Materials Project or the COD lists a sample in its space group.", "No moments survive from a start with parallel spins.", "The band gap is indirect, from a point near k = (0.19, 0, −0.38) to Γ. At their nearest, the two edges' k-points lie 0.28 Å⁻¹ apart. The least direct gap lies at Γ. Here k is in the reciprocal axes of the conventional cell."]}, "run_times": {"relaxation_and_ground_state": ["The learned potential PET-MAD, first guess at the structure, which DFT may not use (76 atoms): 33 s on 4 vCPUs (AMD EPYC).", "r²SCAN single point, 2 runs (76 atoms): 20 s (10 k-points, spin-polarised) and 29 s (48 k-points) on 16 vCPUs (AMD EPYC).", "r²SCAN relaxation (76 atoms, 10 k-points, 6 steps): 25 s on 16 vCPUs (AMD EPYC).", "r²SCAN single point with band energies, 2 runs (76 atoms, 10 k-points): 28 s (bands at 16 k-points) and 74 s (bands at 59 k-points) on 16 vCPUs (AMD EPYC).", "Together these used 49 vCPU-minutes."]}}